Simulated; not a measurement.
{"series": "Quadrupole couplings: added H atoms in amorphous In–Ga–Zn oxides in which Zn is 5/6 of the cations", "what_changes": "how much of the rest is Ga, in place of In, and the rate of cooling where the members' names differ in it", "about": "These values are gathered from the members' own records, and the series may have further members that aren't given here. A pair of members is compared in the methods that have both. The methods disagree on it if two put it in opposite orders, each by more than any stated margin, and it's otherwise too close to tell if one is within that margin. Signs are counted likewise. A percentage is null where the mean size is within the margin. Agreement between methods doesn't show that they're right.", "quantities": [{"quantity": "the mean over a film of the size of ²H's C_Q at a hydroxyl's H at charge +1, in MHz", "methods_and_checks": ["Plane-wave PAW DFT in VASP 6.6.1, with the potentials In_d, Ga_d_GW, Zn, O and H, at 450 eV, in a periodic amorphous cell of about 72 metal atoms, made self-consistent at the one k-point (¼, ¼, ¼). Each run begins with a rough one in PBEsol, which in a charged cell gives a BRMIX warning, as it starts from neutral atoms. Every run is a single point at a structure that r²SCAN relaxed in our DFT code, in a cell that a learned potential had quenched. A defect's structure is a minimum from a search about one site. It needn't be the lowest there, nor its charge the stable one. The cell has one defect for about 100 O, and a uniform background cancels any charge. Its O are matched to the perfect film's by the least movement, which also names any vacant site, and a distance from the defect is from the nearest of that site and its H. r²SCAN and LAK are meta-GGAs, and HSE06 is a screened hybrid. A quadrupole coupling, as NMR sees it, is C_Q = eQV_zz/h, where V_zz is the largest principal value in size of the electric field gradient at the nucleus, with the atoms at rest and no spin. η is that tensor's asymmetry, from 0 to 1, and near 1 the sign of C_Q means little. Q is 2.85783 for ²H, −25.58 for ¹⁷O, 772 for ¹¹⁵In, 107 for ⁷¹Ga and 122 for ⁶⁷Zn, in mb (Pyykkö, Mol. Phys. 116, 1328, 2018), the last good to 8%. The cores are frozen, so their polarisation is left out. The atoms described are any H, any hydroxyl's O, the nearest metal to any H on metal and, where electrons are trapped, the nearby metal or pair of metals whose spheres gain most s electrons in r²SCAN. Beside an H, those must also match the metals that hold the electrons in our DFT code. If that leaves no O or no metal, the most changed one is added, which is that within 4 Å whose 1s level the defect moves most, up or down. In, Ga and Zn count as bonded to O within 2.65, 2.35 and 2.5 Å, and to H within 2.45, 2.2 and 2.25, and H to O within 1.3. Against PySCF's r²SCAN with all electrons in 11 small molecules, the gradients at In, Ga and Zn were on average 10 to 12% too small with the usual potentials, and 2 to 4% with semicore ones, which free the next s and p shells. With either they were about 4% too small at O, and 3% too large at H. In four cells of amorphous InGaZnO₄, semicore potentials raised In's by 10%, Ga's by 9% and Zn's by 4%. No value here is corrected for that. In five defects' cells with the usual potentials, a cutoff of 600 eV or four k-points moved an element's in r²SCAN by under 1% on average. No larger cell was tried, and no second code has repeated a film. Against seven measured couplings of Zn, Ga and O in crystalline oxides and hydroxides, r²SCAN's median miss was 20%, which misses our bar of 15%, LAK's 20% and HSE06's 18%. r²SCAN's were 20 to 26% too small at three Ga, 43% at the one Zn, and up to 17% too large at three O. With semicore potentials, which we tried afterwards, its median miss was 18%. We found none at In or H, or in a film. Sites with no such form, which can be most of them, give no value. Two sites that lead to one form count once, and a quantity is over those that have it in all its methods. The methods share their atoms, so they can agree on a difference that is only the sample's scatter."], "members": [{"member": "In:Ga:Zn = 1:0:5, cooled at 30 K/ps", "note": "Over 27 values, with a standard error of about 0.011. In 12, the form leaves a lasting rearrangement of the film. In 8, the form lies over another that a wider search found at its site.", "r²SCAN": 0.224, "LAK": 0.222, "HSE06": 0.224}, {"member": "In:Ga:Zn = 0:1:5, cooled at 30 K/ps", "note": "Over 28 values, with a standard error of about 0.009. In 10, the form leaves a lasting rearrangement of the film. In 2, the form lies over another that a wider search found at its site.", "r²SCAN": 0.241, "LAK": 0.24, "HSE06": 0.242}], "agreement": {"margin": 0.016, "all methods": {"on_each_member's_sign": {"agree": 2, "disagree": 0}, "on_each_pair's_order": {"agree": 1, "disagree": 0}}, "LAK against r²SCAN": {"on_each_member's_sign": {"agree": 2, "disagree": 0}, "on_each_pair's_order": {"agree": 1, "disagree": 0}, "mean_difference": -0.0015, "mean_absolute_difference_as_percent_of_the_mean_size": 0.6, "mean_absolute_difference_in_changes_between_members_as_percent_of_their_mean_size": 5.9}, "HSE06 against r²SCAN": {"on_each_member's_sign": {"agree": 2, "disagree": 0}, "on_each_pair's_order": {"agree": 1, "disagree": 0}, "mean_difference": 0.0005, "mean_absolute_difference_as_percent_of_the_mean_size": 0.2, "mean_absolute_difference_in_changes_between_members_as_percent_of_their_mean_size": 5.9}}}, {"quantity": "the mean over a film of the size of ²H's C_Q at a hydroxyl's H at charge −1 (with two electrons trapped on metals), in MHz", "methods_and_checks": ["Plane-wave PAW DFT in VASP 6.6.1, with the potentials In_d, Ga_d_GW, Zn, O and H, at 450 eV, in a periodic amorphous cell of about 72 metal atoms, made self-consistent at the one k-point (¼, ¼, ¼). Each run begins with a rough one in PBEsol, which in a charged cell gives a BRMIX warning, as it starts from neutral atoms. Every run is a single point at a structure that r²SCAN relaxed in our DFT code, in a cell that a learned potential had quenched. A defect's structure is a minimum from a search about one site. It needn't be the lowest there, nor its charge the stable one. The cell has one defect for about 100 O, and a uniform background cancels any charge. Its O are matched to the perfect film's by the least movement, which also names any vacant site, and a distance from the defect is from the nearest of that site and its H. r²SCAN and LAK are meta-GGAs, and HSE06 is a screened hybrid. A quadrupole coupling, as NMR sees it, is C_Q = eQV_zz/h, where V_zz is the largest principal value in size of the electric field gradient at the nucleus, with the atoms at rest and no spin. η is that tensor's asymmetry, from 0 to 1, and near 1 the sign of C_Q means little. Q is 2.85783 for ²H, −25.58 for ¹⁷O, 772 for ¹¹⁵In, 107 for ⁷¹Ga and 122 for ⁶⁷Zn, in mb (Pyykkö, Mol. Phys. 116, 1328, 2018), the last good to 8%. The cores are frozen, so their polarisation is left out. The atoms described are any H, any hydroxyl's O, the nearest metal to any H on metal and, where electrons are trapped, the nearby metal or pair of metals whose spheres gain most s electrons in r²SCAN. Beside an H, those must also match the metals that hold the electrons in our DFT code. If that leaves no O or no metal, the most changed one is added, which is that within 4 Å whose 1s level the defect moves most, up or down. In, Ga and Zn count as bonded to O within 2.65, 2.35 and 2.5 Å, and to H within 2.45, 2.2 and 2.25, and H to O within 1.3. Against PySCF's r²SCAN with all electrons in 11 small molecules, the gradients at In, Ga and Zn were on average 10 to 12% too small with the usual potentials, and 2 to 4% with semicore ones, which free the next s and p shells. With either they were about 4% too small at O, and 3% too large at H. In four cells of amorphous InGaZnO₄, semicore potentials raised In's by 10%, Ga's by 9% and Zn's by 4%. No value here is corrected for that. In five defects' cells with the usual potentials, a cutoff of 600 eV or four k-points moved an element's in r²SCAN by under 1% on average. No larger cell was tried, and no second code has repeated a film. Against seven measured couplings of Zn, Ga and O in crystalline oxides and hydroxides, r²SCAN's median miss was 20%, which misses our bar of 15%, LAK's 20% and HSE06's 18%. r²SCAN's were 20 to 26% too small at three Ga, 43% at the one Zn, and up to 17% too large at three O. With semicore potentials, which we tried afterwards, its median miss was 18%. We found none at In or H, or in a film. Sites with no such form, which can be most of them, give no value. Two sites that lead to one form count once, and a quantity is over those that have it in all its methods. The methods share their atoms, so they can agree on a difference that is only the sample's scatter."], "members": [{"member": "In:Ga:Zn = 1:0:5, cooled at 30 K/ps", "note": "Over 24 values, with a standard error of about 0.010. In 24, the form is of a sort that in HSE06 is almost never as stable as charge +1, except in Ga-rich films with no In. In 19, the form is shallow in r²SCAN, and may ionise in a larger cell. In 11, the form leaves a lasting rearrangement of the film. In 5, the form lies over another that a wider search found at its site.", "r²SCAN": 0.22, "LAK": 0.218, "HSE06": 0.221}, {"member": "In:Ga:Zn = 0:1:5, cooled at 30 K/ps", "note": "Over 30 values, with a standard error of about 0.008. In 21, the form leaves a lasting rearrangement of the film. In 30, the form is of a sort that in HSE06 is almost never as stable as charge +1, except in Ga-rich films with no In. In 6, the form lies over another that a wider search found at its site. In 14, the form is shallow in r²SCAN, and may ionise in a larger cell.", "r²SCAN": 0.243, "LAK": 0.242, "HSE06": 0.244}], "agreement": {"margin": 0.014, "all methods": {"on_each_member's_sign": {"agree": 2, "disagree": 0}, "on_each_pair's_order": {"agree": 1, "disagree": 0}}, "LAK against r²SCAN": {"on_each_member's_sign": {"agree": 2, "disagree": 0}, "on_each_pair's_order": {"agree": 1, "disagree": 0}, "mean_difference": -0.0015, "mean_absolute_difference_as_percent_of_the_mean_size": 0.6, "mean_absolute_difference_in_changes_between_members_as_percent_of_their_mean_size": 4.3}, "HSE06 against r²SCAN": {"on_each_member's_sign": {"agree": 2, "disagree": 0}, "on_each_pair's_order": {"agree": 1, "disagree": 0}, "mean_difference": 0.001, "mean_absolute_difference_as_percent_of_the_mean_size": 0.4, "mean_absolute_difference_in_changes_between_members_as_percent_of_their_mean_size": 0.0}}}, {"quantity": "the mean over a film of the size of ²H's C_Q at an H on metal at charge −1, in MHz", "methods_and_checks": ["Plane-wave PAW DFT in VASP 6.6.1, with the potentials In_d, Ga_d_GW, Zn, O and H, at 450 eV, in a periodic amorphous cell of about 72 metal atoms, made self-consistent at the one k-point (¼, ¼, ¼). Each run begins with a rough one in PBEsol, which in a charged cell gives a BRMIX warning, as it starts from neutral atoms. Every run is a single point at a structure that r²SCAN relaxed in our DFT code, in a cell that a learned potential had quenched. A defect's structure is a minimum from a search about one site. It needn't be the lowest there, nor its charge the stable one. The cell has one defect for about 100 O, and a uniform background cancels any charge. Its O are matched to the perfect film's by the least movement, which also names any vacant site, and a distance from the defect is from the nearest of that site and its H. r²SCAN and LAK are meta-GGAs, and HSE06 is a screened hybrid. A quadrupole coupling, as NMR sees it, is C_Q = eQV_zz/h, where V_zz is the largest principal value in size of the electric field gradient at the nucleus, with the atoms at rest and no spin. η is that tensor's asymmetry, from 0 to 1, and near 1 the sign of C_Q means little. Q is 2.85783 for ²H, −25.58 for ¹⁷O, 772 for ¹¹⁵In, 107 for ⁷¹Ga and 122 for ⁶⁷Zn, in mb (Pyykkö, Mol. Phys. 116, 1328, 2018), the last good to 8%. The cores are frozen, so their polarisation is left out. The atoms described are any H, any hydroxyl's O, the nearest metal to any H on metal and, where electrons are trapped, the nearby metal or pair of metals whose spheres gain most s electrons in r²SCAN. Beside an H, those must also match the metals that hold the electrons in our DFT code. If that leaves no O or no metal, the most changed one is added, which is that within 4 Å whose 1s level the defect moves most, up or down. In, Ga and Zn count as bonded to O within 2.65, 2.35 and 2.5 Å, and to H within 2.45, 2.2 and 2.25, and H to O within 1.3. Against PySCF's r²SCAN with all electrons in 11 small molecules, the gradients at In, Ga and Zn were on average 10 to 12% too small with the usual potentials, and 2 to 4% with semicore ones, which free the next s and p shells. With either they were about 4% too small at O, and 3% too large at H. In four cells of amorphous InGaZnO₄, semicore potentials raised In's by 10%, Ga's by 9% and Zn's by 4%. No value here is corrected for that. In five defects' cells with the usual potentials, a cutoff of 600 eV or four k-points moved an element's in r²SCAN by under 1% on average. No larger cell was tried, and no second code has repeated a film. Against seven measured couplings of Zn, Ga and O in crystalline oxides and hydroxides, r²SCAN's median miss was 20%, which misses our bar of 15%, LAK's 20% and HSE06's 18%. r²SCAN's were 20 to 26% too small at three Ga, 43% at the one Zn, and up to 17% too large at three O. With semicore potentials, which we tried afterwards, its median miss was 18%. We found none at In or H, or in a film. Sites with no such form, which can be most of them, give no value. Two sites that lead to one form count once, and a quantity is over those that have it in all its methods. The methods share their atoms, so they can agree on a difference that is only the sample's scatter."], "members": [{"member": "In:Ga:Zn = 1:0:5, cooled at 30 K/ps", "note": "Over 24 values, with a standard error of about 0.002. In 24, the form is of a sort that usually isn't the lowest at this charge. In 1, the form lies over another that a wider search found at its site. In 6, the form leaves a lasting rearrangement of the film. In 1, the form relaxes to another structure in HSE06.", "HSE06": 0.06}, {"member": "In:Ga:Zn = 0:1:5, cooled at 30 K/ps", "note": "Over 27 values, with a standard error of about 0.003. In 10, the form leaves a lasting rearrangement of the film. In 27, the form is of a sort that usually isn't the lowest at this charge.", "r²SCAN": 0.063, "LAK": 0.065, "HSE06": 0.065}]}, {"quantity": "the mean over a film of the size of ¹⁷O's C_Q at a hydroxyl's O at charge +1, in MHz", "methods_and_checks": ["Plane-wave PAW DFT in VASP 6.6.1, with the potentials In_d, Ga_d_GW, Zn, O and H, at 450 eV, in a periodic amorphous cell of about 72 metal atoms, made self-consistent at the one k-point (¼, ¼, ¼). Each run begins with a rough one in PBEsol, which in a charged cell gives a BRMIX warning, as it starts from neutral atoms. Every run is a single point at a structure that r²SCAN relaxed in our DFT code, in a cell that a learned potential had quenched. A defect's structure is a minimum from a search about one site. It needn't be the lowest there, nor its charge the stable one. The cell has one defect for about 100 O, and a uniform background cancels any charge. Its O are matched to the perfect film's by the least movement, which also names any vacant site, and a distance from the defect is from the nearest of that site and its H. r²SCAN and LAK are meta-GGAs, and HSE06 is a screened hybrid. A quadrupole coupling, as NMR sees it, is C_Q = eQV_zz/h, where V_zz is the largest principal value in size of the electric field gradient at the nucleus, with the atoms at rest and no spin. η is that tensor's asymmetry, from 0 to 1, and near 1 the sign of C_Q means little. Q is 2.85783 for ²H, −25.58 for ¹⁷O, 772 for ¹¹⁵In, 107 for ⁷¹Ga and 122 for ⁶⁷Zn, in mb (Pyykkö, Mol. Phys. 116, 1328, 2018), the last good to 8%. The cores are frozen, so their polarisation is left out. The atoms described are any H, any hydroxyl's O, the nearest metal to any H on metal and, where electrons are trapped, the nearby metal or pair of metals whose spheres gain most s electrons in r²SCAN. Beside an H, those must also match the metals that hold the electrons in our DFT code. If that leaves no O or no metal, the most changed one is added, which is that within 4 Å whose 1s level the defect moves most, up or down. In, Ga and Zn count as bonded to O within 2.65, 2.35 and 2.5 Å, and to H within 2.45, 2.2 and 2.25, and H to O within 1.3. Against PySCF's r²SCAN with all electrons in 11 small molecules, the gradients at In, Ga and Zn were on average 10 to 12% too small with the usual potentials, and 2 to 4% with semicore ones, which free the next s and p shells. With either they were about 4% too small at O, and 3% too large at H. In four cells of amorphous InGaZnO₄, semicore potentials raised In's by 10%, Ga's by 9% and Zn's by 4%. No value here is corrected for that. In five defects' cells with the usual potentials, a cutoff of 600 eV or four k-points moved an element's in r²SCAN by under 1% on average. No larger cell was tried, and no second code has repeated a film. Against seven measured couplings of Zn, Ga and O in crystalline oxides and hydroxides, r²SCAN's median miss was 20%, which misses our bar of 15%, LAK's 20% and HSE06's 18%. r²SCAN's were 20 to 26% too small at three Ga, 43% at the one Zn, and up to 17% too large at three O. With semicore potentials, which we tried afterwards, its median miss was 18%. We found none at In or H, or in a film. Sites with no such form, which can be most of them, give no value. Two sites that lead to one form count once, and a quantity is over those that have it in all its methods. The methods share their atoms, so they can agree on a difference that is only the sample's scatter."], "members": [{"member": "In:Ga:Zn = 1:0:5, cooled at 30 K/ps", "note": "Over 27 values, with a standard error of about 0.26. In 12, the form leaves a lasting rearrangement of the film. In 8, the form lies over another that a wider search found at its site.", "r²SCAN": 4.83, "LAK": 5.11, "HSE06": 4.88}, {"member": "In:Ga:Zn = 0:1:5, cooled at 30 K/ps", "note": "Over 28 values, with a standard error of about 0.19. In 10, the form leaves a lasting rearrangement of the film. In 2, the form lies over another that a wider search found at its site.", "r²SCAN": 5.43, "LAK": 5.67, "HSE06": 5.51}], "agreement": {"margin": 0.37, "all methods": {"on_each_member's_sign": {"agree": 2, "disagree": 0}, "on_each_pair's_order": {"agree": 1, "disagree": 0}}, "LAK against r²SCAN": {"on_each_member's_sign": {"agree": 2, "disagree": 0}, "on_each_pair's_order": {"agree": 1, "disagree": 0}, "mean_difference": 0.26, "mean_absolute_difference_as_percent_of_the_mean_size": 5.1, "mean_absolute_difference_in_changes_between_members_as_percent_of_their_mean_size": 6.7}, "HSE06 against r²SCAN": {"on_each_member's_sign": {"agree": 2, "disagree": 0}, "on_each_pair's_order": {"agree": 1, "disagree": 0}, "mean_difference": 0.065, "mean_absolute_difference_as_percent_of_the_mean_size": 1.3, "mean_absolute_difference_in_changes_between_members_as_percent_of_their_mean_size": 5.0}}}, {"quantity": "the mean over a film of the size of ¹⁷O's C_Q at a hydroxyl's O at charge −1 (with two electrons trapped on metals), in MHz", "methods_and_checks": ["Plane-wave PAW DFT in VASP 6.6.1, with the potentials In_d, Ga_d_GW, Zn, O and H, at 450 eV, in a periodic amorphous cell of about 72 metal atoms, made self-consistent at the one k-point (¼, ¼, ¼). Each run begins with a rough one in PBEsol, which in a charged cell gives a BRMIX warning, as it starts from neutral atoms. Every run is a single point at a structure that r²SCAN relaxed in our DFT code, in a cell that a learned potential had quenched. A defect's structure is a minimum from a search about one site. It needn't be the lowest there, nor its charge the stable one. The cell has one defect for about 100 O, and a uniform background cancels any charge. Its O are matched to the perfect film's by the least movement, which also names any vacant site, and a distance from the defect is from the nearest of that site and its H. r²SCAN and LAK are meta-GGAs, and HSE06 is a screened hybrid. A quadrupole coupling, as NMR sees it, is C_Q = eQV_zz/h, where V_zz is the largest principal value in size of the electric field gradient at the nucleus, with the atoms at rest and no spin. η is that tensor's asymmetry, from 0 to 1, and near 1 the sign of C_Q means little. Q is 2.85783 for ²H, −25.58 for ¹⁷O, 772 for ¹¹⁵In, 107 for ⁷¹Ga and 122 for ⁶⁷Zn, in mb (Pyykkö, Mol. Phys. 116, 1328, 2018), the last good to 8%. The cores are frozen, so their polarisation is left out. The atoms described are any H, any hydroxyl's O, the nearest metal to any H on metal and, where electrons are trapped, the nearby metal or pair of metals whose spheres gain most s electrons in r²SCAN. Beside an H, those must also match the metals that hold the electrons in our DFT code. If that leaves no O or no metal, the most changed one is added, which is that within 4 Å whose 1s level the defect moves most, up or down. In, Ga and Zn count as bonded to O within 2.65, 2.35 and 2.5 Å, and to H within 2.45, 2.2 and 2.25, and H to O within 1.3. Against PySCF's r²SCAN with all electrons in 11 small molecules, the gradients at In, Ga and Zn were on average 10 to 12% too small with the usual potentials, and 2 to 4% with semicore ones, which free the next s and p shells. With either they were about 4% too small at O, and 3% too large at H. In four cells of amorphous InGaZnO₄, semicore potentials raised In's by 10%, Ga's by 9% and Zn's by 4%. No value here is corrected for that. In five defects' cells with the usual potentials, a cutoff of 600 eV or four k-points moved an element's in r²SCAN by under 1% on average. No larger cell was tried, and no second code has repeated a film. Against seven measured couplings of Zn, Ga and O in crystalline oxides and hydroxides, r²SCAN's median miss was 20%, which misses our bar of 15%, LAK's 20% and HSE06's 18%. r²SCAN's were 20 to 26% too small at three Ga, 43% at the one Zn, and up to 17% too large at three O. With semicore potentials, which we tried afterwards, its median miss was 18%. We found none at In or H, or in a film. Sites with no such form, which can be most of them, give no value. Two sites that lead to one form count once, and a quantity is over those that have it in all its methods. The methods share their atoms, so they can agree on a difference that is only the sample's scatter."], "members": [{"member": "In:Ga:Zn = 1:0:5, cooled at 30 K/ps", "note": "Over 24 values, with a standard error of about 0.23. In 24, the form is of a sort that in HSE06 is almost never as stable as charge +1, except in Ga-rich films with no In. In 19, the form is shallow in r²SCAN, and may ionise in a larger cell. In 11, the form leaves a lasting rearrangement of the film. In 5, the form lies over another that a wider search found at its site.", "r²SCAN": 4.93, "LAK": 5.21, "HSE06": 4.98}, {"member": "In:Ga:Zn = 0:1:5, cooled at 30 K/ps", "note": "Over 30 values, with a standard error of about 0.20. In 21, the form leaves a lasting rearrangement of the film. In 30, the form is of a sort that in HSE06 is almost never as stable as charge +1, except in Ga-rich films with no In. In 6, the form lies over another that a wider search found at its site. In 14, the form is shallow in r²SCAN, and may ionise in a larger cell.", "r²SCAN": 5.31, "LAK": 5.55, "HSE06": 5.39}], "agreement": {"margin": 0.32, "all methods": {"on_each_member's_sign": {"agree": 2, "disagree": 0}, "on_each_pair's_order": {"agree": 1, "disagree": 0}}, "LAK against r²SCAN": {"on_each_member's_sign": {"agree": 2, "disagree": 0}, "on_each_pair's_order": {"agree": 1, "disagree": 0}, "mean_difference": 0.26, "mean_absolute_difference_as_percent_of_the_mean_size": 5.1, "mean_absolute_difference_in_changes_between_members_as_percent_of_their_mean_size": 10.5}, "HSE06 against r²SCAN": {"on_each_member's_sign": {"agree": 2, "disagree": 0}, "on_each_pair's_order": {"agree": 1, "disagree": 0}, "mean_difference": 0.065, "mean_absolute_difference_as_percent_of_the_mean_size": 1.3, "mean_absolute_difference_in_changes_between_members_as_percent_of_their_mean_size": 7.9}}}, {"quantity": "the mean over a film of the size of ¹⁷O's C_Q at the most changed O within 4 Å at charge −1, in MHz", "methods_and_checks": ["Plane-wave PAW DFT in VASP 6.6.1, with the potentials In_d, Ga_d_GW, Zn, O and H, at 450 eV, in a periodic amorphous cell of about 72 metal atoms, made self-consistent at the one k-point (¼, ¼, ¼). Each run begins with a rough one in PBEsol, which in a charged cell gives a BRMIX warning, as it starts from neutral atoms. Every run is a single point at a structure that r²SCAN relaxed in our DFT code, in a cell that a learned potential had quenched. A defect's structure is a minimum from a search about one site. It needn't be the lowest there, nor its charge the stable one. The cell has one defect for about 100 O, and a uniform background cancels any charge. Its O are matched to the perfect film's by the least movement, which also names any vacant site, and a distance from the defect is from the nearest of that site and its H. r²SCAN and LAK are meta-GGAs, and HSE06 is a screened hybrid. A quadrupole coupling, as NMR sees it, is C_Q = eQV_zz/h, where V_zz is the largest principal value in size of the electric field gradient at the nucleus, with the atoms at rest and no spin. η is that tensor's asymmetry, from 0 to 1, and near 1 the sign of C_Q means little. Q is 2.85783 for ²H, −25.58 for ¹⁷O, 772 for ¹¹⁵In, 107 for ⁷¹Ga and 122 for ⁶⁷Zn, in mb (Pyykkö, Mol. Phys. 116, 1328, 2018), the last good to 8%. The cores are frozen, so their polarisation is left out. The atoms described are any H, any hydroxyl's O, the nearest metal to any H on metal and, where electrons are trapped, the nearby metal or pair of metals whose spheres gain most s electrons in r²SCAN. Beside an H, those must also match the metals that hold the electrons in our DFT code. If that leaves no O or no metal, the most changed one is added, which is that within 4 Å whose 1s level the defect moves most, up or down. In, Ga and Zn count as bonded to O within 2.65, 2.35 and 2.5 Å, and to H within 2.45, 2.2 and 2.25, and H to O within 1.3. Against PySCF's r²SCAN with all electrons in 11 small molecules, the gradients at In, Ga and Zn were on average 10 to 12% too small with the usual potentials, and 2 to 4% with semicore ones, which free the next s and p shells. With either they were about 4% too small at O, and 3% too large at H. In four cells of amorphous InGaZnO₄, semicore potentials raised In's by 10%, Ga's by 9% and Zn's by 4%. No value here is corrected for that. In five defects' cells with the usual potentials, a cutoff of 600 eV or four k-points moved an element's in r²SCAN by under 1% on average. No larger cell was tried, and no second code has repeated a film. Against seven measured couplings of Zn, Ga and O in crystalline oxides and hydroxides, r²SCAN's median miss was 20%, which misses our bar of 15%, LAK's 20% and HSE06's 18%. r²SCAN's were 20 to 26% too small at three Ga, 43% at the one Zn, and up to 17% too large at three O. With semicore potentials, which we tried afterwards, its median miss was 18%. We found none at In or H, or in a film. Sites with no such form, which can be most of them, give no value. Two sites that lead to one form count once, and a quantity is over those that have it in all its methods. The methods share their atoms, so they can agree on a difference that is only the sample's scatter."], "members": [{"member": "In:Ga:Zn = 1:0:5, cooled at 30 K/ps", "note": "Over 24 values, with a standard error of about 0.20. In 24, the form is of a sort that usually isn't the lowest at this charge. In 1, the form lies over another that a wider search found at its site. In 6, the form leaves a lasting rearrangement of the film. In 1, the form relaxes to another structure in HSE06.", "r²SCAN": 2.67, "LAK": 2.57, "HSE06": 2.76}, {"member": "In:Ga:Zn = 0:1:5, cooled at 30 K/ps", "note": "Over 27 values, with a standard error of about 0.23. In 10, the form leaves a lasting rearrangement of the film. In 27, the form is of a sort that usually isn't the lowest at this charge.", "r²SCAN": 3.19, "LAK": 3.03, "HSE06": 3.29}], "agreement": {"margin": 0.32, "all methods": {"on_each_member's_sign": {"agree": 2, "disagree": 0}, "on_each_pair's_order": {"agree": 1, "disagree": 0}}, "LAK against r²SCAN": {"on_each_member's_sign": {"agree": 2, "disagree": 0}, "on_each_pair's_order": {"agree": 1, "disagree": 0}, "mean_difference": -0.13, "mean_absolute_difference_as_percent_of_the_mean_size": 4.4, "mean_absolute_difference_in_changes_between_members_as_percent_of_their_mean_size": 11.5}, "HSE06 against r²SCAN": {"on_each_member's_sign": {"agree": 2, "disagree": 0}, "on_each_pair's_order": {"agree": 1, "disagree": 0}, "mean_difference": 0.095, "mean_absolute_difference_as_percent_of_the_mean_size": 3.2, "mean_absolute_difference_in_changes_between_members_as_percent_of_their_mean_size": 1.9}}}, {"quantity": "the mean over a film of the size of ⁶⁷Zn's C_Q at a metal with a share of the trapped electrons at charge −1 (with two electrons trapped on metals), in MHz", "methods_and_checks": ["Plane-wave PAW DFT in VASP 6.6.1, with the potentials In_d, Ga_d_GW, Zn, O and H, at 450 eV, in a periodic amorphous cell of about 72 metal atoms, made self-consistent at the one k-point (¼, ¼, ¼). Each run begins with a rough one in PBEsol, which in a charged cell gives a BRMIX warning, as it starts from neutral atoms. Every run is a single point at a structure that r²SCAN relaxed in our DFT code, in a cell that a learned potential had quenched. A defect's structure is a minimum from a search about one site. It needn't be the lowest there, nor its charge the stable one. The cell has one defect for about 100 O, and a uniform background cancels any charge. Its O are matched to the perfect film's by the least movement, which also names any vacant site, and a distance from the defect is from the nearest of that site and its H. r²SCAN and LAK are meta-GGAs, and HSE06 is a screened hybrid. A quadrupole coupling, as NMR sees it, is C_Q = eQV_zz/h, where V_zz is the largest principal value in size of the electric field gradient at the nucleus, with the atoms at rest and no spin. η is that tensor's asymmetry, from 0 to 1, and near 1 the sign of C_Q means little. Q is 2.85783 for ²H, −25.58 for ¹⁷O, 772 for ¹¹⁵In, 107 for ⁷¹Ga and 122 for ⁶⁷Zn, in mb (Pyykkö, Mol. Phys. 116, 1328, 2018), the last good to 8%. The cores are frozen, so their polarisation is left out. The atoms described are any H, any hydroxyl's O, the nearest metal to any H on metal and, where electrons are trapped, the nearby metal or pair of metals whose spheres gain most s electrons in r²SCAN. Beside an H, those must also match the metals that hold the electrons in our DFT code. If that leaves no O or no metal, the most changed one is added, which is that within 4 Å whose 1s level the defect moves most, up or down. In, Ga and Zn count as bonded to O within 2.65, 2.35 and 2.5 Å, and to H within 2.45, 2.2 and 2.25, and H to O within 1.3. Against PySCF's r²SCAN with all electrons in 11 small molecules, the gradients at In, Ga and Zn were on average 10 to 12% too small with the usual potentials, and 2 to 4% with semicore ones, which free the next s and p shells. With either they were about 4% too small at O, and 3% too large at H. In four cells of amorphous InGaZnO₄, semicore potentials raised In's by 10%, Ga's by 9% and Zn's by 4%. No value here is corrected for that. In five defects' cells with the usual potentials, a cutoff of 600 eV or four k-points moved an element's in r²SCAN by under 1% on average. No larger cell was tried, and no second code has repeated a film. Against seven measured couplings of Zn, Ga and O in crystalline oxides and hydroxides, r²SCAN's median miss was 20%, which misses our bar of 15%, LAK's 20% and HSE06's 18%. r²SCAN's were 20 to 26% too small at three Ga, 43% at the one Zn, and up to 17% too large at three O. With semicore potentials, which we tried afterwards, its median miss was 18%. We found none at In or H, or in a film. Sites with no such form, which can be most of them, give no value. Two sites that lead to one form count once, and a quantity is over those that have it in all its methods. The methods share their atoms, so they can agree on a difference that is only the sample's scatter."], "members": [{"member": "In:Ga:Zn = 1:0:5, cooled at 30 K/ps", "note": "Over 30 values, with a standard error of about 2.2. In 30, the form is of a sort that in HSE06 is almost never as stable as charge +1, except in Ga-rich films with no In. In 25, the form is shallow in r²SCAN, and may ionise in a larger cell. In 11, the form leaves a lasting rearrangement of the film. In 6, the form lies over another that a wider search found at its site.", "r²SCAN": 22.4, "LAK": 22.9, "HSE06": 23.2}, {"member": "In:Ga:Zn = 0:1:5, cooled at 30 K/ps", "note": "Over 42 values, with a standard error of about 1.5. In 29, the form leaves a lasting rearrangement of the film. In 42, the form is of a sort that in HSE06 is almost never as stable as charge +1, except in Ga-rich films with no In. In 9, the form lies over another that a wider search found at its site. In 23, the form is shallow in r²SCAN, and may ionise in a larger cell.", "r²SCAN": 24.6, "LAK": 25.4, "HSE06": 26.0}], "agreement": {"margin": 3.1, "all methods": {"on_each_member's_sign": {"agree": 2, "disagree": 0}, "on_each_pair's_order": {"agree": 0, "disagree": 0, "too_close_to_tell": 1}}, "LAK against r²SCAN": {"on_each_member's_sign": {"agree": 2, "disagree": 0}, "on_each_pair's_order": {"agree": 0, "disagree": 0, "too_close_to_tell": 1}, "mean_difference": 0.65, "mean_absolute_difference_as_percent_of_the_mean_size": 2.8, "mean_absolute_difference_in_changes_between_members_as_percent_of_their_mean_size": null}, "HSE06 against r²SCAN": {"on_each_member's_sign": {"agree": 2, "disagree": 0}, "on_each_pair's_order": {"agree": 0, "disagree": 0, "too_close_to_tell": 1}, "mean_difference": 1.1, "mean_absolute_difference_as_percent_of_the_mean_size": 4.7, "mean_absolute_difference_in_changes_between_members_as_percent_of_their_mean_size": null}}}, {"quantity": "the mean over a film of the size of ⁶⁷Zn's C_Q at the most changed metal within 4 Å at charge +1, in MHz", "methods_and_checks": ["Plane-wave PAW DFT in VASP 6.6.1, with the potentials In_d, Ga_d_GW, Zn, O and H, at 450 eV, in a periodic amorphous cell of about 72 metal atoms, made self-consistent at the one k-point (¼, ¼, ¼). Each run begins with a rough one in PBEsol, which in a charged cell gives a BRMIX warning, as it starts from neutral atoms. Every run is a single point at a structure that r²SCAN relaxed in our DFT code, in a cell that a learned potential had quenched. A defect's structure is a minimum from a search about one site. It needn't be the lowest there, nor its charge the stable one. The cell has one defect for about 100 O, and a uniform background cancels any charge. Its O are matched to the perfect film's by the least movement, which also names any vacant site, and a distance from the defect is from the nearest of that site and its H. r²SCAN and LAK are meta-GGAs, and HSE06 is a screened hybrid. A quadrupole coupling, as NMR sees it, is C_Q = eQV_zz/h, where V_zz is the largest principal value in size of the electric field gradient at the nucleus, with the atoms at rest and no spin. η is that tensor's asymmetry, from 0 to 1, and near 1 the sign of C_Q means little. Q is 2.85783 for ²H, −25.58 for ¹⁷O, 772 for ¹¹⁵In, 107 for ⁷¹Ga and 122 for ⁶⁷Zn, in mb (Pyykkö, Mol. Phys. 116, 1328, 2018), the last good to 8%. The cores are frozen, so their polarisation is left out. The atoms described are any H, any hydroxyl's O, the nearest metal to any H on metal and, where electrons are trapped, the nearby metal or pair of metals whose spheres gain most s electrons in r²SCAN. Beside an H, those must also match the metals that hold the electrons in our DFT code. If that leaves no O or no metal, the most changed one is added, which is that within 4 Å whose 1s level the defect moves most, up or down. In, Ga and Zn count as bonded to O within 2.65, 2.35 and 2.5 Å, and to H within 2.45, 2.2 and 2.25, and H to O within 1.3. Against PySCF's r²SCAN with all electrons in 11 small molecules, the gradients at In, Ga and Zn were on average 10 to 12% too small with the usual potentials, and 2 to 4% with semicore ones, which free the next s and p shells. With either they were about 4% too small at O, and 3% too large at H. In four cells of amorphous InGaZnO₄, semicore potentials raised In's by 10%, Ga's by 9% and Zn's by 4%. No value here is corrected for that. In five defects' cells with the usual potentials, a cutoff of 600 eV or four k-points moved an element's in r²SCAN by under 1% on average. No larger cell was tried, and no second code has repeated a film. Against seven measured couplings of Zn, Ga and O in crystalline oxides and hydroxides, r²SCAN's median miss was 20%, which misses our bar of 15%, LAK's 20% and HSE06's 18%. r²SCAN's were 20 to 26% too small at three Ga, 43% at the one Zn, and up to 17% too large at three O. With semicore potentials, which we tried afterwards, its median miss was 18%. We found none at In or H, or in a film. Sites with no such form, which can be most of them, give no value. Two sites that lead to one form count once, and a quantity is over those that have it in all its methods. The methods share their atoms, so they can agree on a difference that is only the sample's scatter."], "members": [{"member": "In:Ga:Zn = 1:0:5, cooled at 30 K/ps", "note": "Over 25 values, with a standard error of about 2.9. In 11, the form leaves a lasting rearrangement of the film. In 7, the form lies over another that a wider search found at its site.", "r²SCAN": 25.4, "LAK": 25.9, "HSE06": 26.1}, {"member": "In:Ga:Zn = 0:1:5, cooled at 30 K/ps", "note": "Over 22 values, with a standard error of about 1.9. In 8, the form leaves a lasting rearrangement of the film. In 1, the form lies over another that a wider search found at its site.", "r²SCAN": 24.9, "LAK": 25.4, "HSE06": 25.6}], "agreement": {"margin": 4.1, "all methods": {"on_each_member's_sign": {"agree": 2, "disagree": 0}, "on_each_pair's_order": {"agree": 0, "disagree": 0, "too_close_to_tell": 1}}, "LAK against r²SCAN": {"on_each_member's_sign": {"agree": 2, "disagree": 0}, "on_each_pair's_order": {"agree": 0, "disagree": 0, "too_close_to_tell": 1}, "mean_difference": 0.5, "mean_absolute_difference_as_percent_of_the_mean_size": 2.0, "mean_absolute_difference_in_changes_between_members_as_percent_of_their_mean_size": null}, "HSE06 against r²SCAN": {"on_each_member's_sign": {"agree": 2, "disagree": 0}, "on_each_pair's_order": {"agree": 0, "disagree": 0, "too_close_to_tell": 1}, "mean_difference": 0.7, "mean_absolute_difference_as_percent_of_the_mean_size": 2.8, "mean_absolute_difference_in_changes_between_members_as_percent_of_their_mean_size": null}}}, {"quantity": "the mean over a film of the size of ⁶⁷Zn's C_Q at the nearest metal to an H on metal at charge −1, in MHz", "methods_and_checks": ["Plane-wave PAW DFT in VASP 6.6.1, with the potentials In_d, Ga_d_GW, Zn, O and H, at 450 eV, in a periodic amorphous cell of about 72 metal atoms, made self-consistent at the one k-point (¼, ¼, ¼). Each run begins with a rough one in PBEsol, which in a charged cell gives a BRMIX warning, as it starts from neutral atoms. Every run is a single point at a structure that r²SCAN relaxed in our DFT code, in a cell that a learned potential had quenched. A defect's structure is a minimum from a search about one site. It needn't be the lowest there, nor its charge the stable one. The cell has one defect for about 100 O, and a uniform background cancels any charge. Its O are matched to the perfect film's by the least movement, which also names any vacant site, and a distance from the defect is from the nearest of that site and its H. r²SCAN and LAK are meta-GGAs, and HSE06 is a screened hybrid. A quadrupole coupling, as NMR sees it, is C_Q = eQV_zz/h, where V_zz is the largest principal value in size of the electric field gradient at the nucleus, with the atoms at rest and no spin. η is that tensor's asymmetry, from 0 to 1, and near 1 the sign of C_Q means little. Q is 2.85783 for ²H, −25.58 for ¹⁷O, 772 for ¹¹⁵In, 107 for ⁷¹Ga and 122 for ⁶⁷Zn, in mb (Pyykkö, Mol. Phys. 116, 1328, 2018), the last good to 8%. The cores are frozen, so their polarisation is left out. The atoms described are any H, any hydroxyl's O, the nearest metal to any H on metal and, where electrons are trapped, the nearby metal or pair of metals whose spheres gain most s electrons in r²SCAN. Beside an H, those must also match the metals that hold the electrons in our DFT code. If that leaves no O or no metal, the most changed one is added, which is that within 4 Å whose 1s level the defect moves most, up or down. In, Ga and Zn count as bonded to O within 2.65, 2.35 and 2.5 Å, and to H within 2.45, 2.2 and 2.25, and H to O within 1.3. Against PySCF's r²SCAN with all electrons in 11 small molecules, the gradients at In, Ga and Zn were on average 10 to 12% too small with the usual potentials, and 2 to 4% with semicore ones, which free the next s and p shells. With either they were about 4% too small at O, and 3% too large at H. In four cells of amorphous InGaZnO₄, semicore potentials raised In's by 10%, Ga's by 9% and Zn's by 4%. No value here is corrected for that. In five defects' cells with the usual potentials, a cutoff of 600 eV or four k-points moved an element's in r²SCAN by under 1% on average. No larger cell was tried, and no second code has repeated a film. Against seven measured couplings of Zn, Ga and O in crystalline oxides and hydroxides, r²SCAN's median miss was 20%, which misses our bar of 15%, LAK's 20% and HSE06's 18%. r²SCAN's were 20 to 26% too small at three Ga, 43% at the one Zn, and up to 17% too large at three O. With semicore potentials, which we tried afterwards, its median miss was 18%. We found none at In or H, or in a film. Sites with no such form, which can be most of them, give no value. Two sites that lead to one form count once, and a quantity is over those that have it in all its methods. The methods share their atoms, so they can agree on a difference that is only the sample's scatter."], "members": [{"member": "In:Ga:Zn = 1:0:5, cooled at 30 K/ps", "note": "Over 22 values, with a standard error of about 1.5. In 22, the form is of a sort that usually isn't the lowest at this charge. In 1, the form lies over another that a wider search found at its site. In 5, the form leaves a lasting rearrangement of the film. In 1, the form relaxes to another structure in HSE06."}, {"member": "In:Ga:Zn = 0:1:5, cooled at 30 K/ps", "note": "Over 26 values, with a standard error of about 1.8. In 9, the form leaves a lasting rearrangement of the film. In 26, the form is of a sort that usually isn't the lowest at this charge.", "HSE06": 20.6}]}]}